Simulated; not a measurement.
{"formula": "C5H12CuIN2S", "space_group": "P-1", "property": "infrared spectrum", "method": {"name": "r²SCAN+rVV10, from the harmonic vibrations at Γ and the Born charges, with the response to a field in r²SCAN", "program": "dft", "known_error": "In our tests of r²SCAN on 200 measured infrared and Raman lines of 41 crystals, half of the frequencies were within 1.6% and nine in ten within 7%, soft ones worst, but no intensity was compared with a measurement."}, "notes": ["By symmetry, the optical modes are 66Ag, seen in Raman spectra alone; and 63Au, seen in infrared spectra alone.", "The lines are at their harmonic, transverse frequencies. Stability away from Γ wasn't calculated. Only some are described one by one, mostly the strongest. Intensities are areas, averaged over directions and for a mole of the formula as it's written. A relative one has the largest as 100, and is null where symmetry forbids the line. Only the main shares of the kinetic energy are given. A line with no motion named may still stretch bonds.", "Harmonic stretches of bonds to H lie several per cent above the real ones.", "The values leave out spin–orbit coupling.", "The remaining notes are on the crystal's structure and ground state.", "r²SCAN binds monovalent Cu in halides too weakly against divalent Cu and the metal, by 0.3 to 0.5 eV for each Cu atom in our tests against measurement. So it makes the real CuCl, CuBr and CuI unstable, and halides with less Cu too stable.", "r²SCAN+rVV10 puts Cu's and Ag's filled d levels too high, so such a compound's gap is typically 0.6 to 1.1 eV too narrow, and can close."], "structure": {"cell": {"a": 5.83, "b": 7.523, "c": 11.265, "alpha": 103.65, "beta": 94.93, "gamma": 89.76}, "sites": [["N", "2i", 0.0206, 0.3124, 0.1802], ["N", "2i", 0.1046, 0.2019, 0.5711], ["H", "2i", 0.0109, 0.969, 0.8256], ["H", "2i", 0.029, 0.4075, 0.8147], ["H", "2i", 0.0589, 0.2531, -0.0095], ["H", "2i", 0.0612, 0.3789, 0.3736], ["H", "2i", 0.2312, 0.8299, 0.7531], ["H", "2i", 0.231, 0.88, 0.9164], ["H", "2i", 0.2406, 0.5105, 0.7468], ["H", "2i", 0.241, 0.5622, 0.9103], ["H", "2i", 0.272, 0.4065, 0.0848], ["H", "2i", 0.2804, 0.1671, 0.0811], ["H", "2i", 0.2793, 0.4701, 0.3017], ["H", "2i", 0.2734, 0.2305, 0.3], ["Cu", "2i", 0.4057, 0.1073, 0.5977], ["C", "2i", 0.088, 0.7919, 0.467], ["C", "2i", 0.1243, 0.8547, 0.8297], ["C", "2i", 0.1343, 0.5299, 0.8235], ["C", "2i", 0.1696, 0.2825, 0.076], ["C", "2i", 0.1705, 0.3512, 0.298], ["S", "2i", 0.3566, 0.7818, 0.5235], ["I", "2i", 0.4166, 0.8146, 0.1743]], "relaxed_in": "r²SCAN+rVV10", "starting_structure": "a measured one from the Crystallography Open Database"}, "values": {"infrared_active_lines": 63, "strongest_line_cm-1": 2130, "its_intensity_km_per_mol": 696, "total_intensity_km_per_mol": 1508, "highest_polar_longitudinal_frequency_cm-1": 3158, "lines": [{"frequency_cm-1": 41, "symmetry": "Ag", "relative_intensity": null, "raman_active": true, "kinetic_energy": "I 75%"}, {"frequency_cm-1": 127, "symmetry": "Au", "relative_intensity": 7, "raman_active": false, "kinetic_energy": "Cu 41%, I 29%"}, {"frequency_cm-1": 784, "symmetry": "Au", "relative_intensity": 9, "raman_active": false, "kinetic_energy": "N 39%, S 37%, C 23%", "motion": "stretches C–S"}, {"frequency_cm-1": 948, "symmetry": "Au", "relative_intensity": 10, "raman_active": false, "kinetic_energy": "C 41%, H 31%, N 28%"}, {"frequency_cm-1": 951, "symmetry": "Au", "relative_intensity": 8, "raman_active": false, "kinetic_energy": "C 41%, H 31%, N 28%"}, {"frequency_cm-1": 957, "symmetry": "Au", "relative_intensity": 7, "raman_active": false, "kinetic_energy": "C 40%, H 31%, N 29%"}, {"frequency_cm-1": 1511, "symmetry": "Au", "relative_intensity": 7, "raman_active": false, "kinetic_energy": "H 94%", "motion": "bends CH₃ groups"}, {"frequency_cm-1": 2130, "symmetry": "Au", "relative_intensity": 100, "raman_active": false, "kinetic_energy": "C 59%, N 41%", "motion": "stretches C–N"}, {"frequency_cm-1": 3145, "symmetry": "Au", "relative_intensity": 5, "raman_active": false, "kinetic_energy": "H 90%", "motion": "stretches C–H antisymmetrically"}, {"frequency_cm-1": 3158, "symmetry": "Au", "relative_intensity": 1, "raman_active": false, "kinetic_energy": "H 90%", "motion": "stretches C–H antisymmetrically"}], "all_absorbing_lines_cm-1": [44, 52, 82, 89, 91, 94, 110, 120, 127, 132, 145, 187, 205, 247, 256, 329, 343, 363, 368, 378, 435, 445, 457, 461, 475, 757, 784, 948, 951, 957, 1070, 1073, 1082, 1182, 1188, 1296, 1303, 1314, 1416, 1417, 1424, 1455, 1464, 1468, 1470, 1477, 1481, 1503, 1508, 1511, 2130, 3029, 3031, 3039, 3042, 3130, 3132, 3137, 3139, 3143, 3145, 3152, 3158], "their_relative_intensities": [0, 0, 1, 2, 1, 2, 2, 3, 7, 2, 2, 1, 0, 0, 2, 1, 0, 0, 0, 0, 0, 0, 1, 0, 0, 0, 9, 10, 8, 7, 0, 0, 0, 0, 0, 0, 1, 0, 2, 0, 1, 0, 1, 1, 1, 1, 1, 4, 5, 7, 100, 3, 2, 2, 1, 2, 2, 1, 4, 4, 5, 0, 1]}, "ground_state": {"method": "r²SCAN+rVV10", "program": "dft", "energy_above_hull_meV_per_atom": 159, "magnetic_order": "none"}, "notes_on_the_results": {"notes": ["The Born charges, as means over directions and each element's atoms, are −0.66 for N, 0.09 for H, 0.65 for Cu, 0.28 for C, −0.73 for S and −1.05 for I.", "The remaining notes are on the crystal's structure and ground state.", "Its volume ends 7% smaller than in the measured structure from which it began. The calculation leaves out thermal and zero-point expansion."]}, "run_times": {"this_property": ["r²SCAN+rVV10 finite-difference Γ-point phonons with their ground state (44 atoms, 24 k-points): 4.2 h on 16 vCPUs (AMD EPYC).", "r²SCAN DFPT permittivity and Born charges with their ground state (44 atoms, 24 k-points, 192-point k-mesh for the field's response in a reduced basis): 13 min on 16 vCPUs (AMD EPYC).", "Together these used 70 vCPU-hours."]}}